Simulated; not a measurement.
{"material": "amorphous SiO₂/largely crystalline HfO₂ with an oxide layer of 75% Ge and 25% Dy", "family": "dipole layers between amorphous silica and largely crystalline hafnia", "design": {"dopant": "Dy", "codopant": "Ge", "share": 75}, "added_cations_1e14_per_cm2": {"Dy": 1.81, "Ge": 5.44}, "method": "Learned potentials made this structure. NEP89 quenched the two films, and PET-MAD relaxed them, and then, with every mass set to 25 u, melted the middle of the stack at 5000 K, held it at 3200 K for 4.5 ps, cooled it to 1400 K in 9 ps and then to 100 K, and relaxed it. r²SCAN in our DFT code at 500 eV (PAW, Γ point, dipole correction) then relaxed it for up to 12 steps, towards 0.12 eV/Å. Atoms tagged 0 stayed where the potentials put them, and those tagged 2 moved as one body. The undoped stacks' and crystalline oxides' values were calculated beforehand in our DFT code, with the same PAW files. A threshold shift is the vacuum step of a blank, which is the same stack with a layer of HfO₂, less this stack's. The learned potential is poor for open 4f shells, so it melted Y in place of Dy, and only the DFT relaxation tells the two apart. There Dy is trivalent, with its 4f electrons held in the core, so their levels are left out of the gap.", "check_against_measurements": "This method missed its check: for six elements, differences between mean shifts were 0.32 V off, where 0.25 was allowed and predicting no change gives 0.44. That supports a large change's direction, and not its size. The other quantities are unchecked. Measured with Dy alone, in other stacks: about −0.25 V from a 1 nm cap, of which an unknown share reached the interface (Van Elshocht et al., Journal of Vacuum Science and Technology B 27, 209, 2009). No measured shift was compared for Ge.", "limits": "There is no silicon channel, gate metal or fixed charge, and the layer was put at the interface by hand. The potentials have no explicit long-range electrostatics. PET-MAD's energies favour large dipoles more than r²SCAN's do, so it probably exaggerates differences between layers. The slab's free faces can set its gap. The melt's height is fixed by an assumed volume for each oxide, which the added thickness mostly repeats.", "note": "This is one small glass. Its step scatters from glass to glass by 0.6 to 1.2 V, depending on the layer, so only the mean of many is a prediction. A state's shares are as our DFT code divides it among the atoms, and another division would give other shares.", "caution": "Some of these results are doubtful; see the notes after them.", "zero_of_the_shifts": "The blank only adds HfO₂ to HfO₂, which should shift nothing, yet its vacuum step lies 0.26 ± 0.05 V from that of the stack with no layer, for an unknown cause. So the zero of these shifts is unsure by about that much, and those from the blank were mostly more negative than the measured ones. This layer's mean shift is negative from the blank and positive from the stack with no layer, so the calculation doesn't show which way it moves a threshold.", "threshold_shift_of_all_cells_V": {"mean": -0.14, "standard_error": 0.072, "cells": 127, "mean_from_the_stack_with_no_layer": 0.128}, "r2SCAN": {"vacuum_step_hafnia_less_silica_eV": -1.566, "slab_gap_eV": 4.289, "highest_filled_state_shares": {"Si": 0.0, "O": 0.95, "Hf": 0.01, "Ge": 0.02, "Dy": 0.02}, "lowest_empty_state_shares": {"Si": 0.0, "O": 0.43, "Hf": 0.52, "Ge": 0.04, "Dy": 0.01}, "threshold_shift_V": -0.299, "largest_force_left_eV_per_angstrom": 0.083, "dopants": {"Dy": {"effective_coordination_number": 5.48, "oxygen_bond_angstrom": 2.264, "share_of_its_oxygens_on_Si": 0.0, "share_of_its_oxygens_on_Hf": 0.82}, "Ge": {"effective_coordination_number": 4.12, "oxygen_bond_angstrom": 1.771, "share_of_its_oxygens_on_Si": 0.39, "share_of_its_oxygens_on_Hf": 0.43}}, "Si_O_Si_bridges": 43, "oxygens_on_one_Si": 10, "O_O_bonds": 0}, "structure_from_the_learned_potentials": {"cell_angstrom": [10.5, 10.5, 29.0], "elements": "Si O O O O Si O Si O O O O O O O O Si O O O O Si Si O Si Si Si Si O O O O O O O O O Si O O O Si Si O O O Si O Si Si Si Si O O Si O O O O O O O Si Si O O Si Si O Si O O O O O O O Hf O O O O O O Hf Hf Hf Hf Hf Hf Hf O O Hf Hf Hf Hf Hf Hf Hf Hf Hf Hf O O O O O Hf O O O Hf O O Hf O O O O O O O O O O O O O Hf O O Hf O O O O O Hf O O O O O O Ge O Ge Dy O O Ge Dy O O O O O O O O O Ge O O Ge Ge", "tags": "00000110011001011111111110001000100000011011111001110100100101001111111022111212111212111222212111111221221221112122111222122212221122221112211211111111111111111111111", "positions_angstrom": [[9.438, 1.567, 7.235], [3.667, 6.087, 7.394], [10.252, 8.343, 5.614], [7.912, 2.169, 7.388], [0.241, 3.894, 8.516], [10.267, 9.455, 11.543], [5.347, 2.988, 15.747], [0.986, 3.529, 7.143], [6.335, 0.138, 7.149], [9.373, 5.11, 13.49], [5.868, 9.481, 10.226], [3.45, 8.221, 8.918], [4.907, 9.695, 5.258], [1.832, 10.372, 9.43], [9.073, 8.654, 8.114], [6.135, 5.546, 17.188], [2.08, 5.899, 11.275], [7.215, 0.949, 11.354], [1.41, 5.826, 9.798], [3.646, 9.641, 12.345], [1.193, 9.168, 12.18], [6.16, 7.902, 10.616], [7.387, 1.982, 12.589], [0.837, 6.304, 12.229], [10.457, 5.144, 9.484], [6.342, 1.71, 7.505], [2.511, 9.424, 8.328], [1.383, 8.343, 5.818], [9.088, 9.428, 12.635], [2.467, 2.821, 7.265], [5.47, 8.047, 7.198], [5.261, 2.635, 6.688], [2.704, 4.42, 11.598], [9.355, 0.16, 6.454], [1.267, 4.969, 6.469], [10.402, 2.577, 6.379], [9.43, 6.233, 8.854], [3.481, 10.419, 5.669], [10.253, 1.352, 8.629], [10.3, 0.461, 10.991], [5.39, 6.87, 9.559], [2.72, 5.62, 6.148], [3.881, 0.726, 12.552], [9.751, 4.588, 10.823], [5.981, 1.579, 9.093], [5.951, 7.567, 12.222], [1.943, 2.977, 11.825], [7.583, 8.795, 5.869], [6.082, 9.27, 6.334], [5.939, 0.613, 10.403], [2.595, 8.446, 12.415], [9.052, 7.705, 9.397], [2.229, 6.995, 5.384], [1.531, 2.342, 10.38], [9.071, 9.065, 6.525], [2.196, 9.582, 5.099], [0.652, 3.354, 12.722], [1.453, 8.596, 7.424], [3.56, 4.339, 5.481], [7.708, 7.653, 10.256], [3.37, 10.364, 7.31], [10.145, 8.336, 10.394], [4.518, 7.212, 8.207], [3.714, 2.834, 6.168], [7.495, 8.584, 14.487], [7.23, 8.097, 18.28], [9.015, 9.008, 14.196], [9.727, 4.019, 12.329], [2.681, 1.81, 12.652], [0.754, 1.033, 9.831], [4.631, 1.128, 11.186], [3.457, 1.497, 5.238], [0.226, 9.608, 21.874], [3.73, 1.834, 22.082], [9.064, 8.397, 20.146], [2.12, 0.488, 16.27], [6.891, 0.525, 18.169], [7.229, 0.362, 23.463], [5.39, 3.124, 20.338], [7.225, 9.607, 21.876], [8.694, 2.821, 12.325], [4.027, 3.119, 18.318], [1.993, 3.217, 20.202], [5.477, 6.768, 23.894], [7.15, 4.328, 19.835], [3.728, 0.36, 23.462], [0.314, 4.38, 19.752], [7.217, 9.732, 19.718], [9.086, 7.17, 18.366], [1.977, 8.199, 22.359], [8.978, 2.952, 22.378], [8.976, 4.326, 23.848], [1.978, 1.512, 23.898], [0.196, 9.882, 19.709], [5.478, 8.198, 22.359], [2.156, 1.718, 17.821], [3.683, 4.469, 19.826], [3.753, 9.867, 19.751], [0.776, 9.615, 16.356], [4.047, 4.266, 16.539], [5.444, 7.095, 18.522], [7.226, 5.618, 23.473], [3.727, 5.619, 23.473], [3.824, 8.32, 18.407], [8.976, 6.767, 23.894], [5.476, 9.573, 23.826], [8.955, 0.408, 19.838], [1.975, 4.326, 23.848], [5.478, 2.95, 22.379], [0.126, 0.435, 17.806], [0.393, 5.822, 18.16], [5.536, 8.423, 20.212], [0.227, 5.618, 23.472], [3.772, 5.657, 15.204], [3.725, 4.358, 21.894], [0.228, 0.362, 23.462], [6.829, 2.971, 18.397], [5.499, 0.48, 20.195], [1.925, 8.447, 20.173], [0.226, 4.36, 21.892], [5.477, 4.326, 23.847], [7.228, 4.36, 21.893], [5.53, 5.666, 19.901], [0.228, 1.836, 22.083], [8.98, 9.571, 23.827], [1.976, 6.768, 23.892], [4.923, 8.042, 15.007], [3.727, 7.082, 22.077], [0.226, 7.081, 22.075], [8.978, 8.197, 22.359], [8.666, 5.62, 19.476], [8.967, 3.219, 20.201], [1.979, 2.95, 22.379], [8.978, 1.51, 23.901], [7.227, 7.081, 22.076], [7.229, 1.836, 22.084], [2.247, 3.373, 16.512], [2.017, 5.717, 20.033], [2.047, 7.147, 18.562], [5.48, 1.511, 23.901], [1.978, 9.573, 23.827], [3.638, 5.775, 18.06], [0.256, 3.059, 18.191], [3.722, 9.607, 21.874], [6.788, 5.846, 14.486], [3.307, 7.308, 15.229], [4.619, 0.806, 13.991], [5.512, 1.724, 18.818], [0.118, 4.436, 16.392], [8.79, 6.422, 16.532], [4.067, 0.742, 18.194], [0.178, 6.282, 13.824], [8.772, 1.845, 18.174], [3.053, 7.19, 11.468], [2.376, 7.905, 13.911], [6.065, 2.945, 12.851], [10.083, 7.788, 14.423], [8.447, 3.844, 16.231], [1.974, 0.445, 19.594], [0.276, 8.443, 18.106], [2.177, 7.898, 16.479], [7.364, 1.292, 14.104], [7.487, 5.317, 16.037], [1.158, 5.638, 15.042], [9.678, 10.049, 15.25], [6.256, 7.46, 13.986], [5.762, 2.06, 14.382]]}, "structure_after_r2SCAN": {"cell_angstrom": [10.5, 10.5, 29.0], "elements": "Si O O O O Si O Si O O O O O O O O Si O O O O Si Si O Si Si Si Si O O O O O O O O O Si O O O Si Si O O O Si O Si Si Si Si O O Si O O O O O O O Si Si O O Si Si O Si O O O O O O O Hf O O O O O O Hf Hf Hf Hf Hf Hf Hf O O Hf Hf Hf Hf Hf Hf Hf Hf Hf Hf O O O O O Hf O O O Hf O O Hf O O O O O O O O O O O O O Hf O O Hf O O O O O Hf O O O O O O Ge O Ge Dy O O Ge Dy O O O O O O O O O Ge O O Ge Ge", "tags": "00000110011001011111111110001000100000011011111001110100100101001111111022111212111212111222212111111221221221112122111222122212221122221112211211111111111111111111111", "positions_angstrom": [[9.438, 1.567, 7.235], [3.667, 6.087, 7.394], [10.252, 8.343, 5.614], [7.912, 2.169, 7.388], [0.241, 3.894, 8.516], [10.265, 9.354, 11.594], [5.32, 2.645, 15.718], [0.986, 3.529, 7.143], [6.335, 0.138, 7.149], [9.271, 4.971, 13.437], [5.82, 9.408, 10.168], [3.45, 8.221, 8.918], [4.907, 9.695, 5.258], [1.813, 10.34, 9.439], [9.073, 8.654, 8.114], [6.122, 5.059, 17.006], [2.048, 5.789, 11.362], [7.224, 0.808, 11.265], [1.366, 5.777, 9.892], [3.595, 9.525, 12.3], [1.158, 9.036, 12.284], [6.144, 7.846, 10.591], [7.432, 1.781, 12.537], [0.847, 6.16, 12.378], [10.427, 5.121, 9.5], [6.342, 1.71, 7.505], [2.511, 9.424, 8.328], [1.383, 8.343, 5.818], [9.1, 9.273, 12.703], [2.467, 2.821, 7.265], [5.47, 8.047, 7.198], [5.261, 2.635, 6.688], [2.701, 4.314, 11.638], [9.355, 0.16, 6.454], [1.267, 4.969, 6.469], [10.402, 2.577, 6.379], [9.43, 6.233, 8.854], [3.481, 10.419, 5.669], [10.253, 1.352, 8.629], [10.29, 0.355, 11.014], [5.377, 6.814, 9.543], [2.72, 5.62, 6.148], [3.863, 0.598, 12.524], [9.699, 4.516, 10.807], [5.95, 1.554, 9.084], [5.948, 7.486, 12.188], [1.932, 2.879, 11.853], [7.583, 8.795, 5.869], [6.082, 9.27, 6.334], [5.91, 0.534, 10.354], [2.57, 8.323, 12.491], [9.048, 7.698, 9.392], [2.229, 6.995, 5.384], [1.492, 2.274, 10.41], [9.071, 9.065, 6.525], [2.196, 9.582, 5.099], [0.624, 3.266, 12.728], [1.453, 8.596, 7.424], [3.56, 4.339, 5.481], [7.697, 7.636, 10.234], [3.37, 10.364, 7.31], [10.145, 8.267, 10.418], [4.518, 7.212, 8.207], [3.714, 2.834, 6.168], [7.506, 8.314, 14.51], [7.252, 7.332, 18.256], [9.004, 8.826, 14.255], [9.687, 3.892, 12.289], [2.681, 1.707, 12.667], [0.716, 0.973, 9.848], [4.615, 1.033, 11.17], [3.457, 1.497, 5.238], [0.232, 8.719, 21.822], [3.736, 0.945, 22.03], [9.081, 7.527, 20.121], [2.129, -0.108, 16.369], [6.967, -0.298, 18.207], [7.235, -0.527, 23.411], [5.37, 2.236, 20.224], [7.231, 8.719, 21.824], [8.728, 2.635, 12.263], [3.726, 2.617, 18.149], [1.961, 2.398, 20.113], [5.483, 5.88, 23.842], [7.172, 3.529, 19.773], [3.734, -0.529, 23.409], [0.298, 3.631, 19.678], [7.266, 8.843, 19.724], [9.114, 6.405, 18.295], [1.983, 7.31, 22.306], [8.984, 2.063, 22.326], [8.982, 3.437, 23.795], [1.985, 0.623, 23.846], [0.243, 9.072, 19.694], [5.484, 7.31, 22.306], [2.172, 1.196, 17.862], [3.653, 3.754, 19.758], [3.772, 9.146, 19.74], [0.754, 9.048, 16.331], [3.812, 3.742, 16.385], [5.441, 6.358, 18.459], [7.233, 4.729, 23.421], [3.733, 4.73, 23.42], [3.864, 7.669, 18.378], [8.983, 5.879, 23.841], [5.482, 8.684, 23.773], [8.977, -0.444, 19.91], [1.981, 3.437, 23.795], [5.484, 2.062, 22.327], [0.106, -0.307, 17.886], [0.384, 5.105, 18.092], [5.57, 7.544, 20.203], [0.233, 4.729, 23.419], [3.663, 5.266, 15.131], [3.731, 3.47, 21.841], [0.234, -0.527, 23.409], [6.875, 2.186, 18.32], [5.581, -0.406, 20.237], [1.915, 7.638, 20.127], [0.232, 3.471, 21.84], [5.483, 3.438, 23.795], [7.234, 3.472, 21.84], [5.543, 4.81, 19.762], [0.234, 0.948, 22.031], [8.986, 8.682, 23.774], [1.982, 5.879, 23.84], [4.938, 7.697, 14.991], [3.734, 6.193, 22.024], [0.232, 6.193, 22.023], [8.984, 7.308, 22.306], [8.69, 4.77, 19.348], [8.98, 2.376, 20.16], [1.985, 2.062, 22.326], [8.984, 0.622, 23.848], [7.233, 6.192, 22.023], [7.235, 0.947, 22.032], [2.089, 2.766, 16.282], [1.997, 4.935, 19.951], [2.032, 6.454, 18.462], [5.486, 0.622, 23.848], [1.984, 8.684, 23.774], [3.621, 5.167, 17.989], [0.223, 2.381, 18.084], [3.729, 8.718, 21.821], [6.746, 5.581, 14.31], [3.345, 6.951, 15.205], [4.636, 0.6, 13.939], [5.688, 0.87, 18.901], [-0.025, 3.79, 16.232], [8.795, 5.852, 16.417], [4.124, 0.214, 18.32], [0.097, 6.039, 13.935], [8.853, 0.992, 18.286], [3.03, 7.069, 11.547], [2.404, 7.793, 14.008], [6.134, 2.743, 12.874], [10.121, 7.617, 14.536], [8.31, 3.379, 15.817], [1.999, -0.343, 19.562], [0.252, 7.719, 18.042], [2.202, 7.384, 16.498], [7.407, 0.979, 13.996], [7.419, 4.876, 15.801], [0.991, 5.271, 15.143], [9.641, 9.824, 15.358], [6.266, 7.225, 13.926], [5.842, 1.781, 14.354]]}, "notes_on_the_results": {"known_limit": "Where our DFT code holds a lanthanide's 4f shell in the core, it uses pslibrary's PAW files with an added f projector. That projector was set by agreement with VASP, so a repeat in VASP isn't wholly independent. "}, "run_times": ["melt and quench of 2 cells with the learned potential PET-MAD, 64 runs (167 atoms): 2,056 to 4,812 s each on 4 vCPUs (AMD EPYC, Intel Xeon).", "r²SCAN relaxation in our DFT code, 127 runs (167 atoms): 103 to 2,742 s each on 16 vCPUs (AMD EPYC, Intel Xeon).", "HSE06 single point in our DFT code, 4 runs (167 atoms): 572 to 2,752 s each on 16 vCPUs (AMD EPYC, Intel Xeon)."]}